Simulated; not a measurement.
{"formula": "V3Ru3Ir2", "space_group": "Pmmm", "property": "plasma frequency and Fermi velocity", "method": {"name": "r²SCAN", "program": "The DFT code and BoltzTraP2 26.3.1", "known_error": "In our tests on 28 metals, its plasma frequencies missed the measured ones by 13% in the median and were mostly too high, most of all in the magnets Fe and FeSn, at 1.7 and 2.6 times the measured."}, "notes": ["BoltzTraP2 interpolated the bands from 2873 irreducible k-points. The sums over the Fermi surface are at 300 K, without spin–orbit coupling. The plasma frequency is Drude's, unscreened. All electrons are taken to have one mean free path λ, which isn't calculated. Correlations that make electrons heavier are left out.", "These are the figures of the magnetic order that is given, and can change much with that order."], "caution": "The crystal's structure or ground state is in some doubt; see the notes after the results.", "structure": {"cell": {"a": 3.656, "b": 3.814, "c": 7.817}, "sites": [["V", "1a", 0, 0, 0], ["V", "2r", 0, 0.5, 0.2656], ["Ru", "1c", 0, 0, 0.5], ["Ru", "1f", 0.5, 0.5, 0], ["Ru", "1h", 0.5, 0.5, 0.5], ["Ir", "2s", 0.5, 0, 0.2503]], "relaxed_in": "r²SCAN", "starting_structure": "a calculated one from the Alexandria database"}, "values": {"plasma_frequency_eV": 4.73, "rms_fermi_velocity_1e5_m_per_s": 3.63, "resistivity_times_mean_free_path_1e-16_ohm_m2": 9.02, "lowest_plasma_frequency_eV": 4.45, "highest_plasma_frequency_eV": 5.11, "resistivity_times_mean_free_path_along_best_axis_1e-16_ohm_m2": 8.32, "resistivity_times_mean_free_path_along_worst_axis_1e-16_ohm_m2": 10.3}, "ground_state": {"method": "r²SCAN", "program": "dft", "energy_above_hull_meV_per_atom": 76, "magnetic_order": "antiferromagnetic", "kind_of_order_is_decided_in_this_method": false}, "notes_on_the_results": {"notes": ["The plasma frequency is 5.11 eV along b, 4.59 along a and 4.45 along c, with a root mean square of 4.73. On their own k-mesh, these sums have 0.88 states per eV and atom at the Fermi level.", "The resistivity times λ is 8.32 × 10⁻¹⁶ Ω m² along b, 8.67 along a and 10.3 along c, with a harmonic mean of 9.02.", "The remaining notes are on the crystal's structure and ground state.", "The magnetic order is undecided, since the lowest states are too close to rank with confidence. DFT often gives a metal weak moments that the real one lacks, so this one's may not be real."]}, "run_times": {"this_property": ["r²SCAN single point with band energies, 21 runs (16 atoms, 400 k-points, spin-polarised): from 30 s (bands at 171 k-points) to 2.4 min (bands at 319 k-points) on 16 vCPUs, summing to 26 min.", "BoltzTraP2, band interpolation and Boltzmann transport, 5 runs (16 atoms): from 5 s (34 bands, 69 irreducible k-points) to 72 s (36 bands, 2,873 irreducible k-points) on 4 vCPUs (Intel Xeon), summing to 1.8 min.", "Together these used 6.9 vCPU-hours."]}}